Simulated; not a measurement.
{"material": "amorphous SiO₂/largely crystalline HfO₂ with an oxide layer of 75% Lu and 25% La", "family": "dipole layers between amorphous silica and largely crystalline hafnia", "design": {"dopant": "La", "codopant": "Lu", "share": 75}, "added_cations_1e14_per_cm2": {"La": 1.81, "Lu": 5.44}, "method": "Learned potentials made this structure. NEP89 quenched the two films, and PET-MAD relaxed them, and then, with every mass set to 25 u, melted the middle of the stack at 5000 K, held it at 3200 K for 4.5 ps, cooled it to 1400 K in 9 ps and then to 100 K, and relaxed it. r²SCAN at 500 eV (PAW, Γ point, dipole correction) then relaxed it for up to 12 steps, towards 0.12 eV/Å. Atoms tagged 0 stayed where the potentials put them, and those tagged 2 moved as one body. The undoped stacks' and crystalline oxides' values were calculated beforehand in the DFT code, with the same PAW files. A threshold shift is the vacuum step of a blank, which is the same stack with a layer of HfO₂, less this stack's.", "check_against_measurements": "This method missed its check: for six elements, differences between mean shifts were 0.32 V off, where 0.25 was allowed and predicting no change gives 0.44. That supports a large change's direction, and not its size. The other quantities are unchecked. No measured shift was compared for Lu.", "limits": "There is no silicon channel, gate metal or fixed charge, and the layer was put at the interface by hand. The potentials have no explicit long-range electrostatics. PET-MAD's energies favour large dipoles more than r²SCAN's do, so it probably exaggerates differences between layers. The slab's free faces can set its gap. The melt's height is fixed by an assumed volume for each oxide, which the added thickness mostly repeats.", "note": "This is one small glass. Its step scatters from glass to glass by 0.6 to 1.2 V, depending on the layer, so only the mean of many is a prediction. A state's shares are as the DFT code divides it among the atoms, and another division would give other shares.", "zero_of_the_shifts": "The blank only adds HfO₂ to HfO₂, which should shift nothing, yet its vacuum step lies 0.26 ± 0.05 V from that of the stack with no layer, for an unknown cause. So the zero of these shifts is unsure by about that much, and those from the blank were mostly more negative than the measured ones.", "threshold_shift_of_all_cells_V": {"mean": -0.294, "standard_error": 0.073, "cells": 128, "mean_from_the_stack_with_no_layer": -0.029}, "r2SCAN": {"vacuum_step_hafnia_less_silica_eV": -0.417, "slab_gap_eV": 4.089, "highest_filled_state_shares": {"O": 0.85, "Si": 0.01, "Hf": 0.01, "Lu": 0.13, "La": 0.01}, "lowest_empty_state_shares": {"O": 0.67, "Si": 0.18, "Hf": 0.01, "Lu": 0.07, "La": 0.06}, "threshold_shift_V": -0.637, "largest_force_left_eV_per_angstrom": 0.113, "dopants": {"La": {"effective_coordination_number": 4.58, "oxygen_bond_angstrom": 2.349, "share_of_its_oxygens_on_Si": 0.38, "share_of_its_oxygens_on_Hf": 0.5}, "Lu": {"effective_coordination_number": 4.54, "oxygen_bond_angstrom": 2.163, "share_of_its_oxygens_on_Si": 0.41, "share_of_its_oxygens_on_Hf": 0.55}}, "Si_O_Si_bridges": 43, "oxygens_on_one_Si": 10, "O_O_bonds": 0}, "structure_from_the_learned_potentials": {"cell_angstrom": [10.5, 10.5, 29.0], "elements": "O Si O O O Si Si Si Si O O Si O O Si O O Si O O O Si O O O O O Si Si Si O O O O O Si O Si O Si O O O Si Si O O O Si Si O O Si O Si O O O O O O Si O O Si O O O O O O Si Hf O O Hf O Hf O Hf O O Hf O Hf O O O O O Hf Hf Hf O O Hf O O O Hf O Hf O Hf O O O O Hf Hf Hf Hf O Hf O O O Hf O O O O O Hf O Hf O O O O Hf O O O O Hf O O O O O Hf O O O Lu Lu O O O O O La Lu O Lu O O La Lu O O O Lu", "tags": "00010110100001111010110111100011010001011100000110011110100001100101011122221121112222111111222122112222111122111222211221212211111221112122221111111111111111111111", "positions_angstrom": [[9.705, 2.914, 5.176], [5.353, 4.503, 6.587], [2.316, 9.972, 5.701], [4.844, 3.523, 13.038], [0.91, 6.389, 7.516], [9.939, 8.606, 11.211], [4.194, 2.021, 13.438], [0.956, 6.766, 5.917], [1.683, 6.716, 11.533], [6.154, 0.969, 7.782], [7.594, 1.298, 5.614], [10.492, 2.656, 8.326], [0.578, 3.699, 7.231], [7.279, 8.913, 9.87], [3.053, 1.536, 10.636], [1.762, 7.22, 9.965], [10.182, 9.684, 16.338], [9.18, 1.547, 5.952], [5.17, 10.109, 10.003], [6.654, 5.392, 6.207], [7.335, 2.728, 12.864], [1.291, 9.53, 15.763], [1.204, 1.643, 8.704], [2.163, 8.18, 15.923], [5.802, 8.627, 12.143], [3.651, 1.274, 12.127], [6.643, 5.339, 12.941], [7.882, 5.614, 7.213], [3.874, 9.891, 6.237], [2.011, 6.292, 8.702], [0.623, 7.827, 12.042], [6.58, 6.328, 9.92], [5.508, 2.968, 6.07], [0.975, 5.201, 11.513], [10.183, 0.298, 5.603], [0.75, 9.684, 6.166], [4.953, 0.424, 5.534], [7.767, 7.43, 9.488], [9.308, 1.839, 7.551], [1.22, 4.062, 10.396], [10.46, 9.858, 10.194], [2.029, 2.776, 10.991], [0.666, 5.363, 5.094], [6.073, 1.426, 6.216], [3.725, 6.947, 6.399], [9.153, 5.271, 6.368], [5.13, 4.514, 8.208], [2.126, 4.757, 9.236], [6.321, 3.914, 12.33], [10.303, 4.247, 5.909], [4.221, 5.457, 5.942], [10.313, 3.476, 9.739], [1.065, 0.019, 9.182], [6.939, 0.444, 11.719], [6.33, 4.788, 9.339], [3.804, 10.355, 7.801], [2.321, 0.126, 10.236], [2.442, 7.147, 5.463], [4.506, 8.368, 6.162], [0.769, 9.697, 7.799], [0.193, 8.203, 5.7], [6.936, 1.134, 13.171], [5.493, 1.162, 13.922], [7.91, 7.113, 7.863], [4.909, 0.551, 8.751], [3.115, 6.628, 12.216], [7.689, 4.542, 8.434], [4.167, 1.845, 9.489], [3.37, 6.848, 7.996], [1.193, 10.03, 14.218], [9.183, 7.416, 10.311], [6.323, 9.594, 11.009], [0.882, 6.526, 23.467], [0.873, 2.524, 21.899], [0.881, 5.049, 22.084], [4.38, 1.272, 23.48], [9.568, 1.09, 19.967], [2.597, 10.262, 18.605], [2.631, 5.376, 23.9], [0.834, 2.317, 19.805], [4.357, 6.224, 17.899], [6.102, 6.354, 19.885], [6.129, 3.936, 22.373], [6.131, 0.124, 23.906], [0.878, 1.269, 23.479], [7.877, 10.303, 22.085], [6.155, 3.652, 20.233], [2.542, 3.687, 20.168], [5.916, 9.435, 16.443], [9.667, 3.682, 20.188], [6.103, 4.826, 18.484], [4.417, 2.243, 19.783], [7.88, 6.525, 23.47], [4.376, 7.773, 21.892], [0.88, 10.304, 22.078], [9.666, 4.93, 18.379], [2.628, 2.566, 23.854], [7.875, 2.526, 21.894], [2.615, 1.176, 20.049], [9.729, 10.11, 18.495], [6.132, 7.815, 23.847], [7.879, 1.274, 23.478], [4.38, 10.3, 22.091], [2.63, 3.934, 22.378], [0.881, 6.074, 18.218], [6.224, 1.125, 19.864], [2.673, 8.914, 20.284], [7.763, 6.151, 17.948], [6.129, 9.187, 22.375], [9.629, 9.19, 22.364], [6.043, 10.12, 18.36], [2.588, 4.893, 18.42], [0.834, 1.007, 18.221], [4.38, 6.52, 23.475], [2.623, 7.818, 23.845], [9.622, 2.57, 23.856], [7.875, 7.775, 21.885], [0.887, 7.465, 19.78], [9.304, 4.65, 16.34], [9.631, 5.38, 23.898], [4.379, 5.049, 22.084], [9.537, 6.395, 19.861], [9.63, 7.821, 23.835], [4.352, 7.489, 19.785], [4.376, 2.522, 21.895], [2.628, 9.186, 22.37], [4.74, 6.48, 14.862], [0.948, 8.938, 18.451], [9.578, 8.9, 20.205], [6.135, 8.909, 20.093], [7.854, 7.532, 19.676], [9.631, 0.126, 23.895], [6.13, 5.374, 23.898], [7.974, 0.868, 17.79], [2.68, 6.378, 19.942], [7.901, 2.226, 19.803], [2.625, 0.124, 23.899], [4.401, 3.66, 18.37], [7.879, 5.053, 22.082], [0.882, 7.775, 21.881], [6.126, 2.566, 23.849], [9.628, 3.938, 22.379], [2.627, 4.294, 16.468], [2.302, 0.136, 16.504], [8.019, 0.645, 14.276], [1.637, 2.287, 16.276], [4.329, 4.433, 15.321], [7.853, 7.639, 14.91], [6.208, 4.336, 16.307], [4.376, 0.864, 18.235], [7.879, 3.56, 18.305], [0.813, 3.53, 18.148], [8.354, 2.535, 16.082], [7.687, 5.861, 15.762], [9.179, 9.449, 12.329], [5.096, 6.853, 12.819], [10.39, 2.109, 15.147], [6.169, 3.895, 10.689], [10.35, 0.72, 13.136], [4.186, 7.932, 16.324], [3.237, 2.44, 14.64], [4.218, 8.859, 18.299], [8.003, 8.884, 18.132], [7.976, 9.391, 15.766]]}, "structure_after_r2SCAN": {"cell_angstrom": [10.5, 10.5, 29.0], "elements": "O Si O O O Si Si Si Si O O Si O O Si O O Si O O O Si O O O O O Si Si Si O O O O O Si O Si O Si O O O Si Si O O O Si Si O O Si O Si O O O O O O Si O O Si O O O O O O Si Hf O O Hf O Hf O Hf O O Hf O Hf O O O O O Hf Hf Hf O O Hf O O O Hf O Hf O Hf O O O O Hf Hf Hf Hf O Hf O O O Hf O O O O O Hf O Hf O O O O Hf O O O O Hf O O O O O Hf O O O Lu Lu O O O O O La Lu O Lu O O La Lu O O O Lu", "tags": "00010110100001111010110111100011010001011100000110011110100001100101011122221121112222111111222122112222111122111222211221212211111221112122221111111111111111111111", "positions_angstrom": [[9.705, 2.914, 5.176], [5.353, 4.503, 6.587], [2.316, 9.972, 5.701], [4.838, 3.495, 12.899], [0.91, 6.389, 7.516], [9.929, 8.536, 11.194], [4.188, 1.998, 13.332], [0.956, 6.766, 5.917], [1.711, 6.713, 11.526], [6.154, 0.969, 7.782], [7.594, 1.298, 5.614], [10.492, 2.656, 8.326], [0.578, 3.699, 7.231], [7.291, 8.908, 9.792], [3.045, 1.517, 10.589], [1.733, 7.219, 9.953], [10.053, 9.654, 15.814], [9.18, 1.547, 5.952], [5.142, 10.05, 9.947], [6.654, 5.392, 6.207], [7.34, 2.693, 12.795], [1.162, 9.527, 15.269], [1.204, 1.643, 8.704], [2.013, 8.158, 15.394], [5.834, 8.73, 12.104], [3.674, 1.217, 12.04], [6.746, 5.26, 12.884], [7.882, 5.614, 7.213], [3.874, 9.891, 6.237], [2.011, 6.292, 8.702], [0.598, 7.764, 12.044], [6.567, 6.322, 9.931], [5.508, 2.968, 6.07], [1.028, 5.181, 11.521], [10.183, 0.298, 5.603], [0.75, 9.684, 6.166], [4.953, 0.424, 5.534], [7.77, 7.415, 9.475], [9.308, 1.839, 7.551], [1.244, 4.06, 10.388], [10.472, 9.829, 10.205], [2.03, 2.754, 10.961], [0.666, 5.363, 5.094], [6.073, 1.426, 6.216], [3.725, 6.947, 6.399], [9.153, 5.271, 6.368], [5.13, 4.514, 8.208], [2.137, 4.754, 9.219], [6.33, 3.865, 12.265], [10.303, 4.247, 5.909], [4.221, 5.457, 5.942], [10.32, 3.487, 9.733], [1.06, 0.004, 9.181], [6.94, 0.53, 11.503], [6.329, 4.782, 9.325], [3.804, 10.355, 7.801], [2.334, 0.104, 10.188], [2.442, 7.147, 5.463], [4.506, 8.368, 6.162], [0.769, 9.697, 7.799], [0.193, 8.203, 5.7], [6.891, 1.102, 13.002], [5.484, 1.137, 13.797], [7.91, 7.113, 7.863], [4.909, 0.551, 8.751], [3.19, 6.646, 12.11], [7.689, 4.542, 8.434], [4.171, 1.849, 9.46], [3.37, 6.848, 7.996], [1.155, 10.114, 13.748], [9.188, 7.358, 10.268], [6.35, 9.615, 10.916], [0.674, 6.537, 22.966], [0.666, 2.535, 21.398], [0.674, 5.06, 21.582], [4.172, 1.283, 22.978], [9.386, 1.094, 19.508], [2.413, 10.266, 18.136], [2.424, 5.387, 23.398], [0.617, 2.334, 19.326], [4.157, 6.208, 17.393], [5.888, 6.368, 19.407], [5.921, 3.947, 21.872], [5.924, 0.135, 23.405], [0.67, 1.28, 22.978], [7.67, 10.314, 21.584], [5.908, 3.668, 19.722], [2.352, 3.706, 19.665], [5.778, 9.442, 15.988], [9.466, 3.697, 19.713], [5.918, 4.835, 18.006], [4.199, 2.28, 19.268], [7.672, 6.536, 22.969], [4.169, 7.784, 21.391], [0.672, 10.315, 21.577], [9.433, 4.961, 17.888], [2.421, 2.577, 23.352], [7.667, 2.537, 21.392], [2.41, 1.202, 19.55], [9.546, 10.129, 18.034], [5.924, 7.826, 23.346], [7.671, 1.285, 22.976], [4.173, 10.312, 21.589], [2.422, 3.945, 21.876], [0.65, 6.107, 17.747], [5.999, 1.152, 19.407], [2.477, 8.927, 19.79], [7.511, 6.177, 17.441], [5.922, 9.198, 21.874], [9.421, 9.201, 21.862], [5.862, 10.163, 17.893], [2.342, 4.933, 17.949], [0.628, 1.029, 17.73], [4.173, 6.531, 22.973], [2.416, 7.829, 23.343], [9.414, 2.581, 23.354], [7.668, 7.786, 21.384], [0.662, 7.485, 19.291], [9.074, 4.683, 15.862], [9.423, 5.392, 23.396], [4.171, 5.06, 21.583], [9.303, 6.412, 19.37], [9.422, 7.832, 23.333], [4.148, 7.494, 19.302], [4.169, 2.533, 21.393], [2.421, 9.198, 21.868], [4.816, 6.435, 14.608], [0.754, 8.955, 17.972], [9.384, 8.913, 19.713], [5.951, 8.928, 19.59], [7.637, 7.541, 19.17], [9.423, 0.137, 23.394], [5.922, 5.385, 23.397], [7.763, 0.89, 17.408], [2.469, 6.406, 19.446], [7.702, 2.211, 19.33], [2.417, 0.135, 23.397], [4.175, 3.663, 17.779], [7.672, 5.064, 21.581], [0.674, 7.786, 21.38], [5.919, 2.578, 23.347], [9.42, 3.949, 21.877], [2.272, 4.394, 16.001], [2.144, 0.11, 16.066], [7.966, 0.566, 14.051], [1.422, 2.304, 15.901], [4.131, 4.448, 15.146], [7.522, 7.616, 14.318], [6.098, 4.202, 15.895], [4.188, 0.878, 17.754], [7.704, 3.59, 17.877], [0.568, 3.55, 17.681], [8.15, 2.57, 15.685], [7.405, 5.817, 15.163], [9.046, 9.346, 12.224], [5.244, 6.856, 12.612], [10.248, 2.161, 14.71], [6.184, 3.855, 10.637], [10.185, 0.789, 12.813], [4.045, 7.988, 15.865], [3.209, 2.425, 14.494], [4.033, 8.871, 17.823], [7.864, 8.879, 17.625], [7.859, 9.263, 15.339]]}, "run_times": ["melt and quench of 2 cells with the learned potential PET-MAD, 64 runs (164 atoms): 2,063 to 4,478 s each on 4 vCPUs (AMD EPYC, Intel Xeon).", "r²SCAN relaxation, 128 runs (164 atoms): 134 to 1,118 s each on 16 vCPUs (AMD EPYC, Intel Xeon).", "HSE06 single point, 4 runs (164 atoms): 460 to 933 s each on 16 vCPUs (AMD EPYC, Intel Xeon)."]}